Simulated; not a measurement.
{"formula": "NpBPO", "space_group": "Pmc2_1", "property": "orbital make-up of the electronic states", "method": {"name": "r²SCAN, with Löwdin's projections of the states", "program": "our DFT code", "known_error": "In our tests on 61 crystals, our DFT code and VASP agreed within 0.05 eV on a centre and 1 point on a share nine times in ten, but another choice of orbitals often changes a share by 10 to 60% of itself, and typically moves a centre by 0.1 eV, or by 0.3 for an early metal's d and 0.7 for a metal's p."}, "notes": ["Our DFT code projects the states on free atoms' orbitals, made orthogonal by Löwdin's method, and our own script averages over energy, so counts and shares are approximate.", "A shell's centre is the mean energy of the middle 80% of its filled states, over all its element's atoms, and its marks are the means around their 10% and 90% points. Its count includes its share of the bonds, so a formally empty shell has one too.", "What a shell has below the lowest energy that is counted, as in the 2s bands of N, O and F, is left out, so its count can be short.", "Energies are from the Fermi level, and states are counted down to −12 eV. A shell may have gaps between its marks, so its centre is a mean and needn't be a level. Weight in a distant band can pull a mark far out, and the centre too.", "In reality the 5f states of Np are much changed by spin–orbit coupling and by correlation, which are left out, so their figures are only a rough guide.", "Densities of states are of both spins, and are converged to about 5%, except beside narrow peaks and in dips. Those at the Fermi level are averaged over about 0.1 eV, so beside a steep edge they take in its tail.", "The rest of the states lies in shells that aren't named, such as most elements' outer s, or in no orbital, as between the atoms. Most metals' empty p shells aren't projected on, so their neighbours' counts and shares take in part of that weight.", "The d shell of Np is wide enough to take in part of the neighbours' states, so its weight in the filled states and at the Fermi level can be too high.", "The remaining notes are on the crystal's structure and ground state.", "A partly filled 5f shell has several states in r²SCAN, and a calculation can end in one that is up to 0.1 eV per atom above the lowest, with another gap and another ranking of the magnetic orders. In our tests, r²SCAN's volumes for metals with moments on uranium, plutonium or americium ran from 6% too small to 15% too large. An order of the 5f electrons can distort a crystal far more here than it really does: in our tests it strained a cubic one by 3.5%.", "The ground state's moments on neptunium are the spins alone, without the orbital moments that spin–orbit coupling brings. The real moments on neptunium, and their order, may be quite different, and in many such metals they vanish.", "DFT can miss strong correlation in the 5f bands of neptunium, so the real states at the Fermi level may be quite different.", "r²SCAN can give a metal moments that are too large, or that the real one lacks, and can choose the wrong order."], "caution": "The crystal's structure or ground state is in some doubt; see the notes after the results.", "values": {"filled_shells": {"Np 6d": {"electrons_per_atom": 1.7, "centre_eV": -3.42, "lower_mark_eV": -8.0, "upper_mark_eV": -0.6}, "Np 5f": {"electrons_per_atom": 4.2, "centre_eV": -0.94, "lower_mark_eV": -2.0, "upper_mark_eV": -0.6}, "B 2p": {"electrons_per_atom": 1.8, "centre_eV": -5.62, "lower_mark_eV": -10.0, "upper_mark_eV": -1.6}, "P 3p": {"electrons_per_atom": 3.5, "centre_eV": -3.8, "lower_mark_eV": -7.2, "upper_mark_eV": -2.1}, "O 2p": {"electrons_per_atom": 4.7, "centre_eV": -6.31, "lower_mark_eV": -8.6, "upper_mark_eV": -3.3}}, "states_at_the_fermi_level_per_eV_per_atom": 0.12, "mean_states_per_eV_per_atom_in_ranges_from_the_fermi_level": {"−1.5 to 0 eV": 0.82, "−0.3 to 0 eV": 0.19, "0 to 0.3 eV": 0.15, "0 to 1.5 eV": 0.7}, "shares_at_the_fermi_level_percent": {"Np 5f": 39, "Np 6d": 23, "B 2p": 19, "O 2p": 7, "P 3p": 5, "the rest": 6}, "states_at_the_fermi_level_per_eV_per_atom_of_its_element": {"Np 6d": 0.11, "Np 5f": 0.18, "B 2p": 0.09, "P 3p": 0.025, "O 2p": 0.031}}, "structure": {"cell": {"a": 3.284, "b": 7.024, "c": 5.806}, "sites": [["Np", "2a", 0, 0.2371, 0], ["B", "2b", 0.5, 0.3337, 0.4478], ["P", "2a", 0, 0.1847, 0.4896], ["O", "2b", 0.5, 0.4718, 0.9384]], "relaxed_in": "r²SCAN", "starting_structure": "a calculated one from the Open Quantum Materials Database"}, "ground_state": {"method": "r²SCAN", "program": "our DFT code", "energy_above_hull_meV_per_atom": 522, "magnetic_order": "antiferromagnetic"}, "notes_on_the_results": {"notes": ["Within 1.5 eV of the Fermi level the density of states, per eV and atom and averaged over about 0.1 eV, is highest (1.96) at −1.00 eV. It stays above half of that from −1.18 to −0.53 eV. Within 1.5 eV of the Fermi level it is lowest (0.11) at +0.05 eV.", "The remaining notes are on the crystal's structure and ground state.", "In its magnetic order, a distortion shifts atoms by up to 0.03 Å, which is averaged out in the structure that is given.", "The ground state's bands, in r²SCAN, touch or overlap only slightly, and that functional can close a real gap."]}, "run_times": {"this_property": ["Our DFT code, r²SCAN single point with density of states (32 atoms, 96 k-points, 588-point k-mesh for the density of states, spin-polarised): 13 min on 16 vCPUs (Intel Xeon)."]}}